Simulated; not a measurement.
{"material": "amorphous SiO₂/largely crystalline HfO₂ with an oxide layer of 75% Yb and 25% Ti", "family": "dipole layers between amorphous silica and largely crystalline hafnia", "design": {"dopant": "Ti", "codopant": "Yb", "share": 75}, "added_cations_1e14_per_cm2": {"Ti": 1.81, "Yb": 5.44}, "method": "Learned potentials made this structure. NEP89 quenched the two films, and PET-MAD relaxed them, and then, with every mass set to 25 u, melted the middle of the stack at 5000 K, held it at 3200 K for 4.5 ps, cooled it to 1400 K in 9 ps and then to 100 K, and relaxed it. r²SCAN in VASP at 420 eV (PAW, Γ point, dipole correction) then relaxed it for up to 12 steps, towards 0.12 eV/Å. Atoms tagged 0 stayed where the potentials put them, and those tagged 2 moved as one body. A threshold shift is the vacuum step of a blank, which is the same stack with a layer of HfO₂, less this stack's. The learned potential is poor for open 4f shells, so it melted Lu in place of Yb, and only the DFT relaxation tells the two apart. There Yb is trivalent, with its 4f electrons held in the core, so their levels are left out of the gap. Our DFT code has no PAW file of Eu, Gd or Yb with 4f in the core, so VASP calculated these cells. The undoped ones are our DFT code's.", "check_against_measurements": "This method missed its check: for six elements, differences between mean shifts were 0.32 V off, where 0.25 was allowed and predicting no change gives 0.44. That supports a large change's direction, and not its size. The other quantities are unchecked. Measured with Ti alone, in other stacks: about +0.25 V for 1 nm of its oxide (Maeng et al., Applied Physics Letters 96, 082905, 2010). No measured shift was compared for Yb.", "limits": "There is no silicon channel, gate metal or fixed charge, and the layer was put at the interface by hand. The potentials have no explicit long-range electrostatics. PET-MAD's energies favour large dipoles more than r²SCAN's do, so it probably exaggerates differences between layers. The slab's free faces can set its gap. The melt's height is fixed by an assumed volume for each oxide, which the added thickness mostly repeats.", "note": "This is one small glass. Its step scatters from glass to glass by 0.6 to 1.2 V, depending on the layer, so only the mean of many is a prediction. A state's shares are of its weight inside VASP's PAW spheres, and another division would give other shares.", "zero_of_the_shifts": "The blank only adds HfO₂ to HfO₂, which should shift nothing, yet its vacuum step lies 0.26 ± 0.05 V from that of the stack with no layer, for an unknown cause. So the zero of these shifts is unsure by about that much, and those from the blank were mostly more negative than the measured ones. This layer's mean shift is negative from the blank and positive from the stack with no layer, so the calculation doesn't show which way it moves a threshold.", "threshold_shift_of_all_cells_V": {"mean": -0.137, "standard_error": 0.068, "cells": 126, "mean_from_the_stack_with_no_layer": 0.123}, "left_out_of_the_mean_because": "the gap was under 0.2 eV", "r2SCAN": {"vacuum_step_hafnia_less_silica_eV": -3.558, "slab_gap_eV": 0.023, "highest_filled_state_shares": {"Si": 0.01, "O": 0.99, "Hf": 0.0, "Yb": 0.0, "Ti": 0.0}, "lowest_empty_state_shares": {"Si": 0.0, "O": 0.09, "Hf": 0.04, "Yb": 0.03, "Ti": 0.84}, "threshold_shift_V": 2.018, "largest_force_left_eV_per_angstrom": 2.079, "dopants": {"Ti": {"effective_coordination_number": 4.5, "oxygen_bond_angstrom": 1.92, "share_of_its_oxygens_on_Si": 0.12, "share_of_its_oxygens_on_Hf": 0.62}, "Yb": {"effective_coordination_number": 5.49, "oxygen_bond_angstrom": 2.228, "share_of_its_oxygens_on_Si": 0.43, "share_of_its_oxygens_on_Hf": 0.57}}, "Si_O_Si_bridges": 42, "oxygens_on_one_Si": 12, "O_O_bonds": 0}, "structure_from_the_learned_potentials": {"cell_angstrom": [10.5, 10.5, 30.0], "elements": "Si O Si O O O O Si Si Si O Si Si O O O O O Si O O O Si Si O O Si O O Si Si O Si O O O O O Si O O Si O O O O O Si Si O O O O Si Si O O O O O O Si Si O O O O Si O Si O O O Hf Hf O Hf Hf O Hf Hf O O O O O O O O O Hf Hf Hf O O O O O O O Hf Hf Hf Hf O O O O Hf O O O Hf O O Hf O O O O O Hf O O O O O Hf O O O O Hf O Hf Hf Hf Hf O O O O O Hf Yb O Yb O O O Yb Ti Yb O O O O O O O Ti Yb Yb O O", "tags": "111110010000110110011101010101100001001110000101001011000001110010111011222111211211211111222111121211121212111112122212112122121112111112111221111111111111111111111", "positions_angstrom": [[6.161, 5.94, 9.856], [1.504, 6.814, 13.433], [2.752, 3.598, 14.52], [3.674, 8.145, 13.383], [7.372, 0.157, 10.422], [4.228, 0.771, 6.385], [3.615, 0.023, 8.74], [0.086, 5.149, 9.984], [8.544, 1.323, 6.501], [1.654, 8.799, 7.005], [7.317, 7.693, 6.482], [6.32, 3.353, 6.537], [8.148, 4.676, 11.703], [5.193, 2.02, 12.842], [10.498, 6.438, 8.926], [8.781, 5.478, 12.97], [9.196, 4.449, 10.462], [3.289, 8.769, 6.836], [4.272, 9.977, 7.355], [7.028, 5.714, 11.184], [1.334, 9.27, 11.938], [1.535, 3.528, 15.617], [1.027, 1.058, 6.216], [4.163, 1.233, 13.859], [3.034, 5.487, 8.402], [3.597, 0.055, 12.877], [7.544, 6.204, 7.125], [0.545, 5.803, 11.435], [8.376, 9.32, 8.365], [5.432, 8.258, 13.4], [6.776, 2.134, 13.1], [3.107, 3.1, 7.511], [0.102, 6.146, 7.346], [7.594, 2.522, 5.952], [7.888, 10.376, 6.085], [7.5, 0.617, 12.996], [9.104, 5.886, 6.818], [1.35, 9.315, 8.547], [2.537, 9.378, 13.084], [9.892, 0.052, 10.215], [4.749, 1.028, 15.332], [2.081, 4.222, 8.046], [1.308, 1.248, 7.822], [0.946, 4.78, 7.039], [2.177, 1.953, 5.438], [2.713, 2.043, 13.973], [8.712, 1.345, 8.145], [7.395, 9.844, 11.843], [7.343, 9.203, 7.085], [6.665, 4.953, 6.544], [6.997, 2.295, 14.701], [1.139, 9.95, 5.958], [5.913, 9.181, 14.612], [3.863, 5.78, 9.761], [8.544, 0.18, 9.269], [5.803, 9.532, 7.477], [6.145, 2.661, 8.015], [0.892, 7.412, 6.697], [7.179, 6.339, 8.704], [7.507, 3.258, 12.2], [1.175, 4.053, 9.452], [0.574, 0.217, 11.321], [2.012, 0.276, 8.933], [4.918, 3.121, 5.7], [3.03, 5.914, 11.153], [10.025, 1.533, 5.856], [1.789, 0.817, 10.422], [1.943, 5.708, 12.305], [2.309, 4.436, 13.199], [3.613, 2.255, 6.211], [4.92, 7.046, 9.803], [9.153, 7.378, 14.775], [2.026, 9.75, 22.713], [9.032, 8.079, 23.843], [0.292, 5.642, 22.235], [10.464, 2.346, 17.962], [9.037, 2.718, 21.639], [9.046, 8.553, 16.414], [9.041, 4.653, 22.74], [3.818, 5.887, 18.24], [5.585, 8.1, 20.16], [7.282, 6.834, 23.971], [3.784, 3.776, 21.187], [7.167, 1.19, 21.456], [5.53, 1.687, 23.417], [1.976, 4.76, 18.291], [3.306, 6.103, 16.311], [7.296, 6.544, 20.234], [5.356, 4.711, 17.96], [5.558, 2.039, 19.759], [3.773, 0.351, 23.25], [7.274, 0.351, 23.262], [5.529, 8.087, 23.837], [7.396, 9.254, 19.98], [2.184, 10.116, 18.976], [1.967, 2.043, 19.593], [5.311, 7.417, 18.315], [3.784, 9.273, 24.553], [0.2, 9.188, 20.372], [9.032, 1.683, 23.433], [0.263, 0.752, 19.355], [1.676, 9.504, 17.129], [3.871, 0.891, 19.371], [3.792, 5.646, 22.233], [3.824, 6.481, 20.296], [2.031, 1.687, 23.415], [5.425, 10.293, 18.522], [2.021, 7.18, 22.036], [7.092, 0.836, 19.344], [3.731, 1.261, 21.424], [2.061, 7.497, 18.556], [6.005, 9.005, 12.056], [2.028, 2.777, 21.631], [5.542, 4.659, 22.73], [7.568, 4.431, 16.265], [0.271, 0.349, 23.26], [5.523, 7.179, 22.031], [3.782, 6.832, 23.974], [1.721, 0.887, 16.561], [0.278, 9.269, 24.562], [4.196, 3.869, 15.115], [2.481, 7.405, 15.201], [7.272, 9.272, 24.562], [3.952, 9.214, 20.494], [2.041, 4.657, 22.732], [0.282, 6.828, 23.98], [7.323, 3.753, 21.174], [7.297, 5.643, 22.233], [0.254, 3.743, 21.194], [7.451, 2.167, 17.717], [5.87, 6.745, 13.676], [5.531, 9.752, 22.701], [0.421, 6.126, 18.264], [0.164, 6.414, 20.232], [1.9, 2.81, 17.509], [9.045, 8.044, 20.192], [5.542, 2.797, 21.68], [2.028, 8.082, 23.842], [9.342, 2.03, 15.594], [9.196, 7.424, 18.262], [0.38, 1.211, 21.446], [9.035, 7.176, 22.035], [9.026, 9.746, 22.716], [2.151, 8.344, 20.323], [5.583, 9.055, 16.658], [10.228, 9.876, 17.779], [7.505, 6.014, 14.716], [7.598, 10.122, 16.616], [9.429, 4.786, 17.939], [9.476, 10.074, 14.906], [7.258, 5.846, 18.034], [8.058, 0.668, 15.157], [9.897, 7.421, 12.829], [3.801, 2.178, 17.773], [5.088, 4.685, 9.812], [7.262, 7.394, 16.514], [8.632, 8.858, 12.085], [8.968, 1.489, 19.851], [1.706, 9.464, 14.493], [3.423, 8.782, 16.377], [8.851, 3.135, 17.067], [0.662, 1.13, 14.647], [5.499, 2.902, 16.444], [0.219, 1.066, 12.608], [0.766, 7.657, 16.395]]}, "structure_after_r2SCAN": {"cell_angstrom": [10.5, 10.5, 30.0], "elements": "Si O Si O O O O Si Si Si O Si Si O O O O O Si O O O Si Si O O Si O O Si Si O Si O O O O O Si O O Si O O O O O Si Si O O O O Si Si O O O O O O Si Si O O O O Si O Si O O O Hf Hf O Hf Hf O Hf Hf O O O O O O O O O Hf Hf Hf O O O O O O O Hf Hf Hf Hf O O O O Hf O O O Hf O O Hf O O O O O Hf O O O O O Hf O O O O Hf O Hf Hf Hf Hf O O O O O Hf Yb O Yb O O O Yb Ti Yb O O O O O O O Ti Yb Yb O O", "tags": "111110010000110110011101010101100001001110000101001011000001110010111011222111211211211111222111121211121212111112122212112122121112111112111221111111111111111111111", "positions_angstrom": [[6.122, 6.112, 9.86], [1.471, 7.123, 13.406], [2.754, 3.962, 14.468], [3.567, 8.483, 13.382], [7.336, 0.293, 10.37], [4.228, 0.771, 6.385], [3.615, 0.023, 8.74], [0.084, 5.206, 10.019], [8.544, 1.323, 6.501], [1.654, 8.799, 7.005], [7.317, 7.693, 6.482], [6.32, 3.353, 6.537], [8.11, 4.984, 11.731], [5.073, 2.297, 12.788], [10.498, 6.438, 8.926], [8.743, 5.846, 12.968], [9.17, 4.58, 10.547], [3.289, 8.769, 6.836], [4.272, 9.977, 7.355], [7.027, 6.047, 11.192], [1.207, 9.456, 11.966], [1.574, 3.998, 15.604], [1.027, 1.058, 6.216], [4.058, 1.525, 13.828], [3.034, 5.487, 8.402], [3.441, 0.386, 12.833], [7.544, 6.204, 7.125], [0.51, 5.981, 11.434], [8.376, 9.32, 8.365], [5.307, 8.564, 13.356], [6.65, 2.434, 13.051], [3.107, 3.1, 7.511], [0.102, 6.146, 7.346], [7.594, 2.522, 5.952], [7.888, 10.376, 6.085], [7.386, 0.938, 12.93], [9.104, 5.886, 6.818], [1.35, 9.315, 8.547], [2.422, 9.689, 13.066], [9.856, 0.051, 10.24], [4.68, 1.294, 15.3], [2.081, 4.222, 8.046], [1.308, 1.248, 7.822], [0.946, 4.78, 7.039], [2.177, 1.953, 5.438], [2.642, 2.386, 13.993], [8.712, 1.345, 8.145], [7.262, 10.106, 11.84], [7.343, 9.203, 7.085], [6.665, 4.953, 6.544], [6.845, 2.638, 14.661], [1.139, 9.95, 5.958], [5.794, 9.49, 14.556], [3.828, 5.94, 9.736], [8.544, 0.18, 9.269], [5.803, 9.532, 7.477], [6.145, 2.661, 8.015], [0.892, 7.412, 6.697], [7.179, 6.339, 8.704], [7.39, 3.643, 12.305], [1.161, 4.099, 9.481], [0.514, 0.394, 11.299], [2.012, 0.276, 8.933], [4.918, 3.121, 5.7], [2.973, 6.255, 11.088], [10.025, 1.533, 5.856], [1.761, 0.889, 10.393], [1.92, 6.026, 12.263], [2.328, 4.762, 13.142], [3.613, 2.255, 6.211], [4.887, 7.208, 9.635], [9.121, 7.812, 14.72], [1.939, 10.201, 22.631], [8.945, 8.53, 23.761], [0.206, 6.093, 22.153], [10.4, 2.81, 17.918], [8.952, 3.154, 21.573], [8.942, 8.954, 16.259], [8.955, 5.104, 22.658], [3.765, 6.345, 18.127], [5.487, 8.55, 20.064], [7.196, 7.285, 23.889], [3.696, 4.204, 21.156], [7.079, 1.626, 21.39], [5.443, 2.137, 23.335], [1.91, 5.236, 18.179], [3.315, 6.529, 16.225], [7.211, 6.977, 20.163], [5.274, 5.156, 17.87], [5.474, 2.485, 19.7], [3.686, 0.802, 23.168], [7.187, 0.801, 23.18], [5.443, 8.538, 23.754], [7.315, 9.693, 19.92], [2.1, 10.574, 18.926], [1.901, 2.505, 19.528], [5.243, 7.876, 18.22], [3.698, 9.724, 24.471], [0.105, 9.627, 20.307], [8.946, 2.134, 23.351], [0.172, 1.218, 19.253], [1.598, 9.912, 17.088], [3.788, 1.352, 19.302], [3.706, 6.096, 22.151], [3.772, 6.894, 20.216], [1.945, 2.138, 23.333], [5.333, 10.731, 18.496], [1.934, 7.631, 21.954], [6.996, 1.271, 19.273], [3.644, 1.694, 21.358], [1.974, 7.968, 18.513], [5.827, 9.332, 12.015], [1.938, 3.212, 21.564], [5.456, 5.11, 22.648], [7.408, 4.866, 16.176], [0.185, 0.8, 23.178], [5.436, 7.63, 21.949], [3.695, 7.283, 23.892], [1.6, 1.305, 16.533], [0.191, 9.72, 24.48], [4.234, 4.243, 14.976], [2.406, 7.793, 15.16], [7.185, 9.722, 24.48], [3.863, 9.637, 20.441], [1.955, 5.108, 22.65], [0.196, 7.279, 23.898], [7.234, 4.184, 21.141], [7.211, 6.094, 22.151], [0.17, 4.174, 21.159], [7.384, 2.53, 17.616], [5.742, 7.049, 13.609], [5.445, 10.202, 22.619], [0.358, 6.595, 18.16], [0.07, 6.834, 20.154], [1.844, 3.252, 17.419], [8.961, 8.475, 20.091], [5.452, 3.242, 21.616], [1.942, 8.533, 23.76], [9.3, 2.516, 15.492], [9.13, 7.893, 18.172], [0.297, 1.646, 21.371], [8.948, 7.626, 21.953], [8.939, 10.197, 22.634], [2.046, 8.82, 20.261], [5.454, 9.586, 16.557], [10.157, 10.325, 17.726], [7.449, 6.501, 14.621], [7.51, 10.531, 16.53], [9.358, 5.297, 17.803], [9.407, 10.526, 14.881], [7.15, 6.339, 17.921], [7.989, 1.167, 15.152], [9.876, 7.753, 12.772], [3.724, 2.6, 17.691], [5.049, 4.861, 10.004], [7.183, 7.836, 16.393], [8.446, 9.084, 12.16], [8.877, 1.929, 19.79], [1.604, 9.835, 14.482], [3.316, 9.19, 16.341], [8.775, 3.627, 16.978], [0.566, 1.484, 14.582], [5.428, 3.294, 16.373], [0.182, 1.31, 12.55], [0.694, 8.043, 16.356]]}, "run_times": ["melt and quench of 2 cells with the learned potential PET-MAD, 64 runs (165 atoms): 2,220 to 6,643 s each on 4 vCPUs (AMD EPYC, Intel Xeon).", "r²SCAN relaxation in VASP, 127 runs (165 atoms): 1,233 to 15,288 s each on 16 vCPUs (AMD EPYC, Intel Xeon).", "HSE06 single point in VASP, 4 runs (165 atoms): 1,239 to 1,842 s each on 16 vCPUs (AMD EPYC, Intel Xeon)."]}